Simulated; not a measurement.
{"formula": "Ba2BeSb2", "space_group": "Ibam", "property": "refractive index and optical absorption", "method": {"name": "r²SCAN+rVV10 by independent particles, moved to HSE06's gap, without excitons, local fields, phonons or spin–orbit coupling", "program": "dft", "known_error": "In our tests on 54 crystals with direct gaps over 1.2 eV, it missed the refractive index measured below the gap by 3% on average, while Abbe numbers were about a quarter too high, and absorption near the edge was often only half the measured."}, "notes": ["If p, d or f levels of Sb form a band edge, spin–orbit coupling mixes them, which can shrink the spread between polarisations.", "Coordinates of k are in the reciprocal axes of the conventional cell.", "The remaining notes are on the crystal's structure and ground state.", "Without spin–orbit coupling, a narrow gap in r²SCAN+rVV10 of a compound of Sb, Te, Hg or Tl can be too wide as well as too narrow.", "With spin–orbit coupling a gap in r²SCAN+rVV10 is usually too narrow, so it needn't be nearer the real one than the gap without."], "caution": "Some of these results are doubtful; see the notes after them.", "structure": {"cell": {"a": 7.118, "b": 13.997, "c": 6.774}, "sites": [["Ba", "8j", 0.2008, 0.3628, 0], ["Be", "4a", 0, 0, 0.25], ["Sb", "8j", 0.1916, 0.1042, 0]], "relaxed_in": "r²SCAN+rVV10", "starting_structure": "a calculated one, made by putting other elements into a structure from the Materials Project or the Crystallography Open Database and relaxing it with the learned potential PET-OMat"}, "values": {"refractive_index_at_long_wavelengths": 3.16, "electronic_permittivity": 9.96, "refractive_index_at_589_nm": 3.69, "refractive_index_at_589_nm_by_polarisation": {"along a": 3.67, "along b": 3.76, "along c": 3.67}, "birefringence_at_long_wavelengths": 0.281, "birefringence_at_589_nm": 0.098, "abbe_number": null, "onset_of_direct_absorption_at_1_per_μm_eV": 1.06, "onset_above_band_gap_eV": 0.17, "onset_of_direct_absorption_at_10_per_μm_eV": 1.83, "direct_absorption_at_589_nm_per_μm": 17, "efficiency_of_an_ideal_solar_cell_0.5_μm_thick_by_direct_absorption_percent": 24.8}, "ground_state": {"method": "r²SCAN+rVV10", "program": "dft", "energy_above_hull_meV_per_atom": 20, "magnetic_order": "none"}, "notes_on_the_results": {"notes": ["Every transition is moved up by 0.27 eV, which makes the least direct gap 1.01 eV, as in HSE06. The band gap in HSE06 is 0.89 eV, and without phonons nothing is absorbed between the two.", "The transition across r²SCAN+rVV10's least direct gap, at the zone-boundary point k = (0, 1, 0), is allowed: its Kane energy 2|p|²/m is 1.33 eV, as a mean over polarisations (0.00 along a, 0.00 along b and 4.0 along c).", "Some polarisation reaches 1 per μm at 1.02 eV, and at 1.25 eV all of them do, a spread of 0.23 eV. By axis, it is first reached at 1.23 eV along a, 1.25 eV along b and 1.02 eV along c.", "Up to 8 eV, the mean ε₂, smoothed by 0.1 eV, has a peak of 13 at 4.2 eV.", "Light of 589 nm lies above the direct gap, so the index there is the real part of a complex one, which we haven't tested and which can change fast with the wavelength. The mean index doesn't rise from 656 nm to 486, where it is 3.76 and 3.40, so it has no Abbe number.", "Sunlight (AM1.5G) offers 52.1 mA/cm² above the band gap of 0.89 eV, of which a film 500 nm thick on a mirror, with no reflection at its front, absorbs 44.6 by direct transitions. With only the radiative loss of a perfect absorber with that gap, a film's efficiency would be 24.8%.", "Spin–orbit coupling, which is left out, narrows the least direct gap by 0.15 eV, and may move the onsets by as much.", "The onsets share the error of HSE06's gap. In our tests on 27 semiconductors to which it gave under 1 eV, HSE06 missed the measured gap by 0.2 eV on average."]}, "run_times": {"this_property": ["HSE06 single point with band energies (10 atoms, 48 k-points, bands at 4 k-points): 35 s on 16 vCPUs (Intel Xeon).", "r²SCAN+rVV10 single point with independent-particle optics (10 atoms, 96 k-points, 48-point k-mesh for the optics, 131 bands, k·p interpolation between the k-points): 1.9 min on 4 vCPUs (Intel Xeon).", "r²SCAN+rVV10 single point with independent-particle optics (10 atoms, 96 k-points, 1 k-point for the optics, 37 empty bands): 64 s on 4 vCPUs (Intel Xeon).", "Together these used 21 vCPU-minutes."]}}